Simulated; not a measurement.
{"formula": "FeNiPt2", "space_group": "P4/mmm", "property": "band gap", "method": {"name": "HSE06, without phonons or spin–orbit coupling", "program": "dft", "known_error": "In our tests HSE06 closed several narrow gaps, of up to 0.3 eV, and an optical one of 0.75 eV. A zero can also be false where the real crystal has a lower symmetry."}, "notes": ["The remaining notes are on the crystal's structure and ground state.", "r²SCAN can give a metal moments that are too large, or that the real one lacks, and can choose the wrong order."], "structure": {"cell": {"a": 3.855, "c": 3.641}, "sites": [["Fe", "1a", 0, 0, 0], ["Ni", "1c", 0.5, 0.5, 0], ["Pt", "2e", 0, 0.5, 0.5]], "relaxed_in": "r²SCAN", "starting_structure": "a calculated one from the Materials Project"}, "values": {"band_gap_eV": 0.0}, "ground_state": {"method": "r²SCAN", "program": "dft", "energy_above_hull_meV_per_atom": 0, "band_gap_eV": 0.0, "band_gap_with_spin_orbit_eV": 0.0, "magnetic_order": "ferromagnetic"}, "notes_on_the_results": {"notes": ["Neither spin has a gap at the Fermi level in HSE06."]}, "run_times": {"this_property": ["HSE06 single point with band energies (4 atoms, 250 k-points, bands at 8 k-points, spin-polarised): 78 s on 16 vCPUs (Intel Xeon).", "HSE06 single point (4 atoms, 250 k-points, spin-polarised): 25 s on 16 vCPUs (Intel Xeon).", "Together these used 27 vCPU-minutes."]}}